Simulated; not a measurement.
{"formula": "DyAsTe", "space_group": "Pnma", "property": "elastic stiffness", "method": {"name": "r²SCAN, from the stresses under strains of about 1% with the atoms relaxed, at 0 K", "program": "our DFT code", "known_error": "In our tests of r²SCAN on semiconductors and insulators without moments, the bulk modulus was typically 6% from the measured one (167 crystals), and the shear modulus 4%, mostly too high (57)."}, "notes": ["The constants are the independent ones, in Voigt's notation, with x along a and y in the plane of a and b.", "The first three moduli are a polycrystal's, as Hill's means of Reuss's and Voigt's bounds, and they give the sound speeds and the Debye temperature. The hydrostatic bulk modulus is a single crystal's, in the limit of zero pressure. The minimum conductivity is Cahill's estimate of what vibrations alone would carry in the same solid fully disordered, at high temperature, and isn't the crystal's.", "An elastically stable crystal can still have unstable vibrations.", "With 4f held in the core, any softening from those electrons' order or their response to a strain is left out. In our tests on 19 such crystals of trivalent lanthanides, eight of them elements, the bulk modulus was typically 4% from the measured one.", "The values leave out spin–orbit coupling.", "The remaining notes are on the crystal's structure and ground state.", "Dy is calculated as trivalent, with its 4f electrons held in the core, so their moment and levels are left out. Its PAW file is pslibrary's, regenerated with an added f projector that was set by agreement with VASP.", "The ground state's values with spin–orbit coupling are our DFT code's without it, plus the changes that VASP finds in r²SCAN, since our DFT code can't add it with our PAW files that hold 4f electrons in the core."], "caution": "The crystal's structure or ground state is in some doubt; see the notes after the results.", "values": {"bulk_modulus_GPa": 70.6, "shear_modulus_GPa": 47.3, "young_modulus_GPa": 116, "poisson_ratio": 0.23, "elastically_stable": true, "elastic_constants_GPa": {"C11": 127, "C12": 54.2, "C13": 37.8, "C22": 131, "C23": 37.3, "C33": 121, "C44": 48.2, "C55": 41.2, "C66": 69.3}, "density_g_per_cm3": 8.01, "hydrostatic_bulk_modulus_GPa": 70.3, "bulk_modulus_bounds_GPa": [70.3, 70.8], "shear_modulus_bounds_GPa": [46.3, 48.4], "universal_anisotropy_index": 0.24, "bulk_over_shear_modulus": 1.49, "young_moduli_along_x_y_z_GPa": [100, 104, 105], "linear_compressibilities_along_x_y_z_per_TPa": [4.41, 4.22, 5.59], "longitudinal_sound_speed_km_per_s": 4.08, "transverse_sound_speed_km_per_s": 2.43, "mean_sound_speed_km_per_s": 2.69, "debye_temperature_K": 273, "minimum_lattice_thermal_conductivity_W_per_m_K": 0.58}, "structure": {"cell": {"a": 7.534, "b": 4.049, "c": 9.917}, "sites": [["Dy", "4c", 0.2314, 0.25, 0.1583], ["As", "4c", 0.0958, 0.25, 0.4607], ["Te", "4c", 0.0846, 0.25, 0.8511]], "relaxed_in": "r²SCAN", "starting_structure": "a measured one from the Crystallography Open Database"}, "ground_state": {"method": "r²SCAN", "program": "our DFT code", "energy_above_hull_meV_per_atom": 0, "magnetic_order_without_4f_moments": "none"}, "notes_on_the_results": {"notes": ["The remaining notes are on the crystal's structure and ground state.", "The ground state's band edges weren't searched for again with spin–orbit coupling, so its gap with that may be too wide.", "Without spin–orbit coupling, a narrow gap in r²SCAN of a compound of Sb, Te, Hg or Tl can be too wide as well as too narrow."]}, "run_times": {"this_property": ["Our DFT code, r²SCAN relaxation in a fixed cell for the elastic constants, 6 runs (12 atoms, 168 k-points): from 28 s to 42 s (both of those: 4 steps) on 16 vCPUs (AMD EPYC), summing to 3.4 min."]}}